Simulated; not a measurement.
{"formula": "Rb3WCl7", "space_group": "P4/mbm", "property": "magnetic ordering temperature, exchange couplings and magnons", "method": {"name": "r²SCAN+U+rVV10 (U = 3 eV on W) fit to collinear orders' energies, with a classical Monte Carlo", "program": "The DFT code and UppASD 6.0.2", "known_error": "On oxides and fluorides with a U it was mostly too low, and came within a quarter of the measured ordering temperature for 7 of 9 in our first test but only 1 of 11 in a second, where it gave 0.1 to 2 times the measured one, and it was far too high for a ferromagnetic iodide."}, "notes": ["The couplings are from the energies of collinear orders, with the relaxed crystal held. 9 runs were made, in cells of up to 44 atoms. The k-meshes have 8 to 16 points.", "The magnons are from linear spin-wave theory without anisotropy.", "The Curie–Weiss temperature is much rougher than an ordering temperature, and can have the wrong sign where couplings compete.", "A coupling's neighbours are the number of such pairs that an atom of its first site has, on average.", "With the same couplings, quantum spins S would have mean-field and Curie–Weiss temperatures (S + 1)/S times as large as these classical ones.", "With a U the couplings and magnons may still be too strong. Classical spins order too low, which can hide that in the temperature.", "The values leave out spin–orbit coupling.", "The remaining notes are on the crystal's structure and ground state.", "The magnetic orders were compared without spin–orbit coupling, which is strong on W, and can change which is lowest.", "r²SCAN+U+rVV10 can choose the wrong magnetic order, or give one to a crystal that really has none."], "caution": "The crystal's structure or ground state is in some doubt; see the notes after the results.", "values": {"neel_temperature_K": 2.9, "mean_field_temperature_K": 4.1, "curie_weiss_temperature_K": -4.1, "model_keeps_the_order": true, "magnon_bandwidth_meV": 1.1, "fastest_magnon_speed_km_per_s": 0.73, "slowest_magnon_speed_km_per_s": 0.58, "mean_spins_with_what_they_induce_μB": {"W": 2.0}, "chief_couplings": [{"pair": "W–W", "distance_Å": 6.83, "neighbours": 2, "spins": "opposed", "J_meV": -0.23}, {"pair": "W–W", "distance_Å": 6.92, "neighbours": 4, "spins": "opposed", "J_meV": -0.15}]}, "structure": {"cell": {"a": 9.787, "c": 6.832}, "sites": [["Rb", "2a", 0, 0, 0], ["Rb", "4h", 0.1779, 0.6779, 0.5], ["W", "2d", 0, 0.5, 0], ["Cl", "2b", 0, 0, 0.5], ["Cl", "4g", 0.1747, 0.6747, 0], ["Cl", "8k", 0.3803, 0.8803, 0.2486]], "relaxed_in": "r²SCAN+U+rVV10 (U = 3 eV on W)", "starting_structure": "a guess, made by putting other elements into a known structure and scaling its cell"}, "ground_state": {"method": "r²SCAN+U+rVV10", "program": "dft", "energy_above_hull_meV_per_atom": 45, "magnetic_order": "antiferromagnetic"}, "notes_on_the_results": {"notes": ["They are fitted to E = −Σ J e·e over pairs of unit vectors, so a positive J favours parallel spins. There are 2 couplings, out to 6.9 Å, which take in those of longer bonds. The fit misses the energies by 0.02 meV per spin, where those energies span 1.1 meV per spin.", "All of one atom's couplings add up to: W +1.06 meV. In such a sum each counts as positive where it favours this order. In the model, parallel spins lie 1.1 meV per spin above this order, with the structure held.", "In the model this order is stable against every small turn, so no spiral, canting or other order lies lower.", "The remaining notes are on the crystal's structure and ground state.", "The gap in r²SCAN+U+rVV10 may be too narrow, but a U on Mo or W can also open a gap in a crystal that is really a metal."]}, "run_times": {"this_property": ["r²SCAN+U+rVV10 single point, 7 runs (44 atoms, 8 k-points, spin-polarised): 9 to 26 s each on 16 vCPUs, summing to 2.1 min.", "r²SCAN+U+rVV10 single point, 2 runs (22 atoms, 16 k-points, spin-polarised): 50 to 89 s each on 4 vCPUs (Intel Xeon).", "UppASD, classical Heisenberg Monte Carlo temperature scan with the model's ground state and spin waves (4 spins and 12 couplings per cell, supercells of some thousands of spins): 26 s on 16 vCPUs (AMD EPYC).", "Together these used 51 vCPU-minutes."]}}